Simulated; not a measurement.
{"formula": "AgIn3Sn2", "space_group": "Cmmm", "property": "electric field gradients and quadrupole couplings", "method": {"name": "r²SCAN", "program": "dft", "known_error": "In our tests on 74 crystals, 83 quadrupole couplings of various elements lay typically 10% from the measured ones, and within 25% four times in five, though small ones can be far off."}, "notes": ["The gradients are for atoms at rest. Vzz is the tensor's principal value of largest size. A coupling is the size of eQVzz/h, for the isotope's tabulated quadrupole moment Q (Stone, IAEA, INDC(NDS)-0833, 2021). A site's number counts its element's sites in the structure's order.", "Spin–orbit coupling is left out, which can move the gradients at and beside In and Sn. In our tests it moved some heavy elements' by next to nothing, and Bi's in Bi₂Se₃ by over half.", "The remaining notes are on the crystal's structure and ground state.", "r²SCAN puts grey tin, the reference for Sn, about 0.1 eV per atom too far below white tin, the metal (against the real difference in Mehl et al., arXiv:2010.07168). So a metal's formation energy can be about 0.1 eV too high for each Sn atom, as our fit to measured intermetallics also finds, with a wide scatter. That changes its energy above the hull only where elemental Sn is a competing phase."], "caution": "Some of these results are doubtful; see the notes after them.", "values": {"sites": {"Ag": {"Vzz_1e21_V_per_m2": -3.51, "asymmetry": 0.66}, "In1": {"Vzz_1e21_V_per_m2": 7.48, "asymmetry": 0.36, "Vzz_axis": "along b", "isotope": "115In", "quadrupole_coupling_size_MHz": 140, "highest_NQR_line_MHz": 23.0}, "In2": {"Vzz_1e21_V_per_m2": 4.74, "asymmetry": 0.58, "Vzz_axis": "along b", "isotope": "115In", "quadrupole_coupling_size_MHz": 88.4, "highest_NQR_line_MHz": 14.3}, "Sn": {"Vzz_1e21_V_per_m2": -5.43, "asymmetry": 0.08}}}, "structure": {"cell": {"a": 5.319, "b": 17.003, "c": 3.36}, "sites": [["Ag", "2a", 0, 0, 0], ["In", "2c", 0.5, 0, 0.5], ["In", "4i", 0, 0.3138, 0], ["Sn", "4j", 0, 0.1406, 0.5]], "relaxed_in": "r²SCAN", "starting_structure": "a calculated one from the Alexandria database"}, "ground_state": {"method": "r²SCAN", "program": "dft", "energy_above_hull_meV_per_atom": 135, "magnetic_order": "none"}, "notes_on_the_results": {"notes": ["By Löwdin's projections, In1's p orbital along the axis of Vzz holds 0.46 electrons, and the two across it 0.65 each on average; In2's p orbital along the axis of Vzz holds 0.52 electrons, and the two across it 0.57 each on average. These counts move charge from anions to cations, so they compare only between sites with like neighbours, and to about 0.03 electron. In our tests an imbalance of under 0.2 electron followed the gradient poorly.", "At Ag and Sn, a coarser mesh of k-points may change the gradient by up to a quarter, or by 0.04 × 10²¹ V/m² where it is small."]}, "run_times": {"this_property": ["r²SCAN single point with electric field gradients, 2 runs (6 atoms): 9 s (1,296 k-points) and 17 s (2,592 k-points) on 16 vCPUs (AMD EPYC).", "r²SCAN single point (6 atoms, 540 k-points): 23 s on 4 vCPUs (AMD EPYC).", "Together these used 8.5 vCPU-minutes."]}}